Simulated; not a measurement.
{"formula": "Ba3N2", "space_group": "P-3m1", "property": "one free layer's structure and bands, and the energy to peel it off the crystal", "method": {"name": "r²SCAN+rVV10", "program": "dft", "known_error": "Layers with moments or a Hubbard U are all but untested against measurement, and in our tests of r²SCAN+rVV10 on others its exfoliation energies lay within the wide scatter of measurements for three crystals and 35% under the one measurement for a fourth, and of gapless layers only graphene has been compared, whose work function it put 0.3 eV too low."}, "notes": ["The layer's values leave out spin–orbit coupling.", "The free layer keeps the order of spins that it has within the crystal, and no other was tried.", "r²SCAN can give a metal moments that the real one lacks, so the layer's may be false, and so may the bands that it has with them.", "The layer was relaxed with about 14 Å of vacuum between its images, keeping its symmetry, and wasn't tested for distortions or unstable vibrations. Its cell is converged to about 0.3% by its stress, with any steps made between relaxations in fixed cells.", "The space group and the ground state are the bulk crystal's, as are the sizes of the errors in the later notes, though their warnings about the method hold for the layer too."], "caution": "Some of these results are doubtful; see the notes after them.", "values": {"exfoliation_energy_meV_per_Å2": 21.7, "exfoliation_energy_meV_per_atom": 59, "layer_band_gap_eV": 0.0, "layer_states_at_fermi_level_per_eV_per_atom": 0.58, "layer_work_function_eV": 2.21, "layer_magnetic_order": "ferromagnetic", "layer_net_moment_μB_per_formula_unit": 0.06, "layer_thickness_between_outermost_nuclei_Å": 6.19, "layer_strain_when_freed_percent": 0.0, "layer_spacing_in_the_crystal_Å": 10.67, "shortest_contact_between_layers_Å": 5.02}, "structure": {"free_layer": {"layer_group_in_its_standard_setting": "p-3m1", "cell": {"a": 3.957, "b": 3.957, "gamma": 120.0}, "columns": ["element", "x", "y", "height_Å"], "atoms": [["Ba", 0.3333, 0.6667, -3.094], ["Ba", 0.0, 0.0, 0.0], ["Ba", 0.6667, 0.3333, 3.094], ["N", 0.6667, 0.3333, -1.868], ["N", 0.3333, 0.6667, 1.868]], "relaxed_in": "r²SCAN+rVV10"}, "bulk_crystal": {"cell": {"a": 3.957, "c": 10.665}, "sites": [["Ba", "1a", 0, 0, 0], ["Ba", "2d", "1/3", "2/3", 0.2902], ["N", "2d", "1/3", "2/3", 0.8264]], "relaxed_in": "r²SCAN+rVV10", "starting_structure": "a calculated one from the Alexandria database"}}, "ground_state": {"method": "r²SCAN+rVV10", "program": "dft", "energy_above_hull_meV_per_atom": 84, "magnetic_order": "ferromagnetic", "kind_of_order_is_decided_in_this_method": false}, "notes_on_the_results": {"notes": ["Those differ slightly, which adds to the error of any difference between the runs, and can by itself fail a check.", "The shortest contact between the crystal's layers is Ba–Ba, which may be partly a chemical bond, unlike those in the van der Waals crystals of our tests.", "The remaining notes are on the crystal's structure and ground state.", "The magnetic order is undecided, since the lowest states are too close to rank with confidence. DFT often gives a metal weak moments that the real one lacks, so this one's may not be real."]}, "run_times": {"this_property": ["r²SCAN+rVV10 single point, 4 runs (5 atoms, 1,372 k-points, spin-polarised): 9 to 25 s each on 16 vCPUs, summing to 62 s.", "r²SCAN+rVV10 single point, 2 runs (5 atoms, 196 k-points, spin-polarised, cell with vacuum): 67 to 76 s each on 4 vCPUs (Intel Xeon).", "r²SCAN+rVV10 relaxation in a fixed cell, 2 runs (5 atoms, 196 k-points, spin-polarised, cell with vacuum, 3 steps): 38 s each on 16 vCPUs (AMD EPYC).", "r²SCAN+rVV10 single point with band energies (5 atoms, 196 k-points, bands at 115 k-points, spin-polarised, cell with vacuum): 18 s on 16 vCPUs (AMD EPYC).", "Together these used 51 vCPU-minutes."]}}